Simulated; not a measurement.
{"formula": "V2O5", "space_group": "Pmmn", "property": "point defect", "of": {"defect": "interstitial O"}, "method": {"name": "DD-RSH-CAM supercell at one k-point, with the atoms held where r²SCAN+rVV10 left them after a search in PBEsol, and corrected for its size", "program": "VASP 6.6.1, with our DFT code for the band gap and the permittivities, and pydefect 0.10.1 for the correction", "known_error": "This sort of defect wasn't checked systematically, but donors' levels deeper than 0.1 eV were 0.4 eV from measured ones on average, and anion vacancies' 0.2 eV."}, "notes": ["Charges from 0 to −2 were calculated, in a supercell of 112 atoms whose images lie 11.0 Å apart. There, at one mean-value k-point, away from Γ, VASP relaxed nine defect structures with PBEsol, and then, with r²SCAN+rVV10, the best at each charge that the defect held. A relaxation stops, often at its first step in the second functional, once it is predicted to gain under 4 meV more in the first or 8 meV in the second, and that gain is counted. One that runs out of steps may have up to 50 meV left. The size correction (after Kumagai and Oba) uses a static permittivity of 5 to 27 by axis.", "VASP then ran DD-RSH-CAM on three of the defect's structures and on the perfect cell, with the atoms held. Those are the states that were stable in r²SCAN or might become so, and the hybrid hasn't tested any other charge. The valence-band top is the perfect cell's highest level, moved by r²SCAN's step from its k-point to the true top, and the gap of 4.5 eV is DD-RSH-CAM's by our DFT code. DD-RSH-CAM's share of exact exchange falls from 100% at short range to 19% at long range, which is the inverse of the crystal's electronic permittivity, and is half way between at 0.4 Å. Where a band edge is made of d levels whose shell isn't full, DD-RSH-CAM's gap can be far too wide: by 1 to 3 eV in the monoxides from MnO to NiO (Liu et al., 2020, J. Phys.: Condens. Matter 32, 015502). In our tests it is 0.7 eV too wide in TiO₂, whose shell is empty, and in LiCoO₂, whose cobalt has no moment, it is 6.5 eV where HSE06 gives 4.2.", "Only its likeliest places were calculated, so a lower one may have been missed. Only the nearest neighbours are listed, so longer bonds may be left out.", "The remaining notes are on the crystal's structure and ground state.", "A real form can lie above another if it is made at high pressure or temperature. DFT can also misrank two forms, as r²SCAN puts rutile above anatase, and hcp Co above bcc.", "In our tests on thirteen oxides of pentavalent V, the gap in r²SCAN was from 13% narrower than the measured one to 30% wider, and more often wider."], "caution": "Some of these results are doubtful; see the notes after them.", "values": {"host_band_gap_eV": 4.48, "stable_charges": [0, -2], "further_charges_may_be_stable": true, "transition_levels": [{"charges": "0/-2", "above_valence_band_eV": 3.56, "below_conduction_band_eV": 0.92}]}, "structure": {"origin_choice": 2, "cell": {"a": 3.535, "b": 11.564, "c": 4.222}, "sites": [["V", "4e", 0.25, 0.1018, 0.1118], ["O", "2a", 0.25, 0.25, 1.0064], ["O", "4e", 0.25, 0.1032, 0.4852], ["O", "4e", 0.25, 0.5687, 0.9962]], "relaxed_in": "r²SCAN+rVV10", "starting_structure": "a measured one from the Crystallography Open Database"}, "ground_state": {"method": "r²SCAN+rVV10", "program": "our DFT code", "energy_above_hull_meV_per_atom": 13, "magnetic_order": "none"}, "notes_on_the_results": {"notes": ["As the Fermi level rises through the gap, the defect's charge goes from 0 to −2. (0/−2) lies 3.56 eV above the valence-band top and 0.92 eV below the conduction-band bottom. It takes more than one electron at once (negative U), and there the charge −1 lies 0.92 eV higher. No positive state was found to be stable in the gap.", "Counting from the valence-band top, the study from r²SCAN+rVV10's energies, in HSE06's gap of 3.3 eV, has (0/−2) at 2.63 eV. That puts (0/−2) 0.63 eV below HSE06's conduction-band bottom.", "At a charge of −2, it has 1 V at 1.61 Å, and one V atom has moved 1.1 Å towards it. At a charge of 0, it has 1 O at 1.45 Å, and one O atom has moved 0.8 Å away from it.", "At a charge of −2, DD-RSH-CAM leaves a force of 2.1 eV/Å, net of any in the perfect cell, on an atom, so that state might gain up to some tenths of an eV by relaxing.", "No run was made at a positive charge, since the search stops where PBEsol shows no level of the defect's own for more holes, so such a state isn't ruled out.", "The remaining notes are on the crystal's structure and ground state.", "The crystal lies 13 meV per atom above another structure of this formula, one from our own calculations in space group P4/n."]}, "run_times": {"this_property": ["Our DFT code, r²SCAN DFPT permittivity and Born charges with their ground state (14 atoms, 100 k-points, further k-points of its own for the field's response): 11 s on 16 vCPUs (AMD EPYC).", "Our DFT code, RPA@r²SCAN dielectric matrix at one q-point with its ground state (14 atoms, 4 k-points, 720 empty bands, 150 eV screening cutoff): 13 s on 16 vCPUs (AMD EPYC).", "Our DFT code, DD-RSH-CAM single point (14 atoms, 64 k-points): 43 s on 16 vCPUs (AMD EPYC).", "Our DFT code, DD-RSH-CAM's screened stand-in single point with band energies (14 atoms, 64 k-points, bands at 3 k-points): 58 s on 16 vCPUs (AMD EPYC).", "Our DFT code, r²SCAN single point, 2 runs (14 atoms): 7 s (48 k-points) and 10 s (224 k-points) on 4 vCPUs.", "Our DFT code, r²SCAN single point with band energies (14 atoms, 48 k-points, bands at 97 k-points): 6 s on 16 vCPUs (AMD EPYC).", "Our DFT code, r²SCAN single point with band energies, 3 runs (14 atoms): from 6 s (48 k-points, bands at 8 k-points) to 9 s (48 k-points, bands at 31 k-points) on 4 vCPUs (Intel Xeon), summing to 23 s.", "Our DFT code, HSE06 single point with band energies (14 atoms, 64 k-points, bands at 3 k-points): 33 s on 16 vCPUs (AMD EPYC).", "Our DFT code, r²SCAN DFPT Γ-point phonons, permittivity and Born charges with their ground state (14 atoms, 100 k-points, further k-points of its own for the field's response): 23 s on 16 vCPUs (AMD EPYC).", "pydefect, finite-size charge corrections, 8 runs: 3 s each on 4 vCPUs (AMD EPYC), summing to 24 s.", "Its runs, timed or not, include those on the perfect crystal, and the semilocal search for the defect's structures."]}}